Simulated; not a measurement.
{"formula": "Cr4Al13Si4", "space_group": "F-43m", "property": "a calculation that gave no result", "of": {"calculation": "magnetocrystalline anisotropy", "settings": {"functional": "r2SCAN", "self-consistent": false}}, "method": {"name": "magnetocrystalline anisotropy, for the crystal as relaxed in r²SCAN", "program": "dft"}, "notes": ["The remaining notes are on the crystal's structure and ground state.", "r²SCAN puts the magnetic metals Cr, Fe and Co too low in energy beside many of their compounds, so one that has been made can seem unstable, most of all where that element is among its competing phases.", "r²SCAN can give a metal moments that are too large, or that the real one lacks, and can choose the wrong order."], "structure": {"cell": {"a": 10.839}, "sites": [["Cr", "16e", 0.342, 0.342, 0.342], ["Al", "4a", 0, 0, 0], ["Al", "24f", 0.3095, 0, 0], ["Al", "24g", 0.5584, 0.25, 0.25], ["Si", "16e", 0.1275, 0.1275, 0.1275]], "relaxed_in": "r²SCAN", "starting_structure": "a calculated one from the Materials Project"}, "ground_state": {"method": "r²SCAN", "program": "dft", "energy_above_hull_meV_per_atom": 29, "magnetic_order": "ferromagnetic"}, "notes_on_the_results": {"notes": ["It gave no orbital moments. Spin–orbit coupling is added to the collinear state by second variation. In r²SCAN the spin moments within atomic spheres are Cr 0.55 μB. The net spin moment gives μ₀M = 0.08 T. The crystal and its order are cubic, so to second order in the coupling no direction is favoured. The fourth-order constant that is left isn't calculated. In a metal it is usually some hundredths of a MJ/m³, but can be much more where an atom has a large orbital moment. Orbital moments within atomic spheres are all under 0.002 μB. The finest k-mesh has 125 points, with 175 empty bands and a smearing of 0.1 eV."]}, "run_times": {"this_calculation": ["r²SCAN single point with force-theorem magnetic anisotropy (21 atoms, 5×5×5 k-mesh, spin-polarised): 38 s on 16 vCPUs (AMD EPYC)."]}}